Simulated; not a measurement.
{"formula": "Na3SbS4", "space_group": "P-42_1c", "property": "dielectric response", "method": {"name": "r²SCAN perturbation theory, at 0 K", "program": "dft", "known_error": "In our tests against measurements, in r²SCAN, electronic permittivities of main-group and closed-shell compounds were typically 4% too high (65 crystals), and static ones under 20 were 4% off (85, mostly measured at room temperature)."}, "notes": ["The indices and the reflectance, at normal incidence, hold well below the gap and above the vibrations, and the polarisability is by Clausius and Mossotti's relation. A single permittivity is a mean over directions, and the single index and the reflectance follow from the mean electronic permittivity. The principal indices are listed lowest first, and the birefringence is their spread.", "Tensors have x along a and y in the plane of a and b, and a Born tensor is that of the atom at its site's listed position, with a row for each direction of the field. An element's sites are numbered in the structure's order.", "The listed frequencies are harmonic, at Γ and transverse, with each degenerate set given once. Stability away from Γ wasn't calculated.", "The static permittivity is for a cell that keeps its shape, so it leaves out any part from a piezoelectric strain.", "The values leave out spin–orbit coupling.", "The remaining notes are on the crystal's structure and ground state.", "The gap in r²SCAN is typically 20 to 30% too narrow, by our tests."], "structure": {"cell": {"a": 7.133, "c": 7.34}, "sites": [["Na", "2a", 0, 0, 0], ["Na", "4d", 0, 0.5, 0.0783], ["Sb", "2b", 0, 0, 0.5], ["S", "8e", 0.1702, 0.2104, 0.3191]], "relaxed_in": "r²SCAN", "starting_structure": "a measured one from the Crystallography Open Database"}, "values": {"static_permittivity": 12.7, "electronic_permittivity": 4.28, "ionic_permittivity": 8.43, "refractive_index": 2.07, "principal_refractive_indices": [2.057, 2.073, 2.073], "birefringence": 0.016, "reflectance_below_the_gap": 0.121, "electronic_polarisability_Å3_per_formula_unit": 23.3, "static_permittivity_tensor": [[13.5, 0, 0], [0, 13.5, 0], [0, 0, 11.2]], "electronic_permittivity_tensor": [[4.3, 0, 0], [0, 4.3, 0], [0, 0, 4.23]], "born_charges_e": [{"site": "Na1", "mean": 1.27, "tensor": [[1.17, 0.03, 0], [-0.03, 1.17, 0], [0, 0, 1.45]]}, {"site": "Na2", "mean": 1.18, "tensor": [[1.38, 0.06, 0], [-0.14, 1.1, 0], [0, 0, 1.08]]}, {"site": "Sb", "mean": 3.07, "tensor": [[3.09, 0.03, 0], [-0.03, 3.09, 0], [0, 0, 3.05]]}, {"site": "S", "mean": -1.68, "tensor": [[-1.55, -0.28, 0.14], [-0.18, -1.82, 0.3], [0.15, 0.29, -1.66]]}], "infrared_active_frequencies_cm-1": [27, 58, 74, 77, 93, 113, 129, 137, 141, 159, 162, 177, 196, 196, 212, 379, 380, 392], "permittivity_that_each_adds": [0.03, 3.59, 0.95, 0.32, 0.41, 0.0, 0.01, 0.59, 0.0, 0.0, 0.5, 0.1, 0.15, 1.38, 0.0, 0.14, 0.27, 0.0], "other_optical_frequencies_cm-1": [72, 77, 116, 123, 134, 142, 142, 154, 176, 180, 191, 363, 366, 391], "highest_polar_longitudinal_frequency_cm-1": 402}, "ground_state": {"method": "r²SCAN", "program": "dft", "energy_above_hull_meV_per_atom": 0, "magnetic_order": "none"}, "notes_on_the_results": {"notes": ["Of the 8.43 that the ions add to the mean permittivity, 3.59 comes from the vibration at 58 cm⁻¹ (kinetic energy 84% Na), 1.38 from that at 196 cm⁻¹ (59% S and 35% Na) and 0.95 from that at 74 cm⁻¹ (84% Na). The polar vibrations' mean frequency, weighted by what each adds and taken over inverse squares, is 76 cm⁻¹.", "The lowest optical vibration's kinetic energy is 58% Na and 38% S, and the highest one's 72% S and 26% Sb."]}, "run_times": {"this_property": ["r²SCAN DFPT Γ-point phonons, permittivity and Born charges with their ground state (16 atoms, 48 k-points, further k-points of its own for the field's response): 31 s on 16 vCPUs (AMD EPYC)."]}}